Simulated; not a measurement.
{"formula": "PbTe", "space_group": "Fm-3m", "property": "point defect", "of": {"defect": "Pb on Te's site"}, "method": {"name": "HSE06 supercell at one k-point, with the atoms held where r²SCAN+rVV10 left them after a search in PBEsol, and corrected for its size", "program": "VASP 6.6.1, with our DFT code for the band gap and the permittivities, our DFT code for the step to the valence-band top, and pydefect 0.10.1 for the correction", "known_error": "This sort of defect wasn't checked systematically, but donors' levels deeper than 0.1 eV were 0.3 eV from measured ones on average, and anion vacancies' 0.5 eV. Any check of this hybrid's levels against measurement, here or in the notes, used r²SCAN's step from the supercell's highest filled level to the valence-band top. None was repeated with the hybrid's own step, which is used here. That step is calculated in our DFT code, and is taken to be the same in VASP."}, "notes": ["Charges from +4 to −2 were calculated, in a supercell of 54 atoms whose images lie 13.8 Å apart. There, at one mean-value k-point, away from Γ, VASP relaxed 24 defect structures with PBEsol, and then, with r²SCAN+rVV10, the best at each charge that the defect held. A relaxation stops, often at its first step in the second functional, once it is predicted to gain under 4 meV more in the first or 8 meV in the second, and that gain is counted. One that runs out of steps may have up to 50 meV left. The size correction (after Kumagai and Oba) uses a static permittivity of over 200.", "The remaining notes are on the crystal's structure and ground state.", "The ground state's two gaps alone don't show whether spin–orbit coupling has inverted the bands.", "Without spin–orbit coupling, the gap in r²SCAN+rVV10 of a compound of Pb, Bi or Po can be far wider than the real one, as it is in PbTe and Bi₂Te₃.", "With spin–orbit coupling a gap in r²SCAN+rVV10 is usually too narrow, unless the bands are inverted, so it needn't be nearer the real one than the gap without."], "caution": "Some of these results are doubtful; see the notes after them.", "values": {"host_band_gap_eV": 1.15, "stable_charges": null, "transition_levels": [{"charges": "+4/-1", "above_valence_band_eV": null, "below_conduction_band_eV": null}, {"charges": "-1/-2", "above_valence_band_eV": 0.5, "below_conduction_band_eV": 0.65}]}, "structure": {"cell": {"a": 6.49}, "sites": [["Pb", "4a", 0, 0, 0], ["Te", "4b", 0.5, 0.5, 0.5]], "relaxed_in": "r²SCAN+rVV10", "starting_structure": "a calculated one from the Materials Project"}, "ground_state": {"method": "r²SCAN+rVV10", "program": "our DFT code", "energy_above_hull_meV_per_atom": 0, "magnetic_order": "none"}, "notes_on_the_results": {"notes": ["VASP then ran HSE06 on seven of the defect's structures and on the perfect cell, with the atoms held. Those are the states that were stable in r²SCAN or might become so, and the hybrid hasn't tested any other charge. The valence-band top is the perfect cell's highest level, moved by HSE06's own step from its k-point to the true top, and the gap of 1.1 eV is HSE06's by our DFT code. These values leave out spin–orbit coupling, which narrows the ground state's gap by 0.93 eV. The step from the perfect cell's highest filled level to the valence-band top is 0.33 eV, by two HSE06 runs in our DFT code on r²SCAN+rVV10's structures: the perfect supercell at its one k-point, and the crystal's own cell on a k-mesh. Having only one k-point shifts that level, usually downwards through the exact exchange, and counting the step from it cancels that error.", "The study in r²SCAN has these doubts. The closed shell at a charge of +2 came out unstable beside a stable open one, from whose structure it wasn't started. So a lower form or spin of it may have been missed, and its energy and levels aren't settled. That charge may be the lowest in mid-gap, so the energy there isn't settled. The hybrid ran only on its structures, so a level beside a charge of +2 isn't settled here either.", "As the Fermi level rises through the gap, the defect's charge seems to go from +4 to −1, then −2. (+4/−1) isn't settled, and came out 0.48 eV above the valence-band top and 0.67 eV below the conduction-band bottom. It takes more than one electron at once (negative U), and there the charge +3 lies 0.23 eV higher, +2 lies 0.17 eV higher, +1 lies 0.01 eV higher and 0 lies 0.05 eV higher. (−1/−2) lies 0.50 eV above the valence-band top and 0.65 eV below the conduction-band bottom.", "Counting from the valence-band top, the study from r²SCAN+rVV10's energies, in the same gap, has (+4/+1) at 0.38 eV; (+1/−1) at 0.47 eV; (−1/−2) at 0.48 eV. Not all of that study's levels are settled.", "At a charge of −2, it has 6 Pb at 3.10 Å, where Te had 6 Pb at 3.25 Å. At a charge of −1, with one unpaired electron and 44% of the atoms' spin on two Pb, it has 6 Pb at 3.08 to 3.25 Å, where Te had 6 Pb at 3.25 Å. At a charge of +4, it has 3 Te at 3.06 to 3.11 Å and 3 Pb at 3.19 to 3.25 Å, where Te had 6 Pb at 3.25 Å (of which 3 Pb are now 4.83 to 4.87 Å away), and lies 2.0 Å off the site.", "No charge more positive than +4 was calculated, though it may reach one, so a level may be missing. At a charge of +4 it has moved so far that it is really an interstitial beside a vacancy. Only the nearest neighbours are listed, so longer bonds may be left out.", "The remaining notes are on the crystal's structure and ground state.", "The crystal's relaxation began in space group Pnma with 8 atoms in the primitive cell, and ended within 0.03 Å of the higher symmetry of space group Fm-3m."]}, "run_times": {"this_property": ["Our DFT code, r²SCAN single point, 2 runs (2 atoms): 5 s (5×5×5 k-mesh) and 5 s (8×8×8 k-mesh) on 4 vCPUs (AMD EPYC).", "Our DFT code, r²SCAN single point with band energies, 3 runs (2 atoms): from 5 s (7×7×7 k-mesh, bands at 4 k-points) to 6 s (5×5×5 k-mesh, bands at 13 k-points) on 4 vCPUs (AMD EPYC), summing to 17 s.", "Our DFT code, HSE06 single point with band energies (2 atoms, 6×6×6 k-mesh, bands at 1 k-point): 8 s on 16 vCPUs (AMD EPYC).", "Our DFT code, r²SCAN DFPT Γ-point phonons, permittivity and Born charges with their ground state (2 atoms, 7×7×7 k-mesh, 11×11×11 k-mesh for the density and further k-points of its own for the field's response): 56 s on 4 vCPUs (AMD EPYC).", "Our DFT code, r²SCAN DFPT Γ-point phonons with their ground state (2 atoms, 11×11×11 k-mesh): 16 s on 4 vCPUs (AMD EPYC).", "pydefect, finite-size charge corrections, 31 runs: 1 to 4 s each on 4 vCPUs, summing to 60 s.", "Our DFT code, HSE06 single point of the perfect supercell for the step to the valence-band top (54 atoms, 1 k-point): 47 s on 16 vCPUs (Intel Xeon).", "Our DFT code, HSE06 single point with band edges for the step to the valence-band top (2 atoms, 392 k-points): 14 s on 16 vCPUs (Intel Xeon).", "Its runs, timed or not, include those on the perfect crystal, and the semilocal search for the defect's structures."]}}